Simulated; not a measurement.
{"formula": "ZnFe(PO4)2", "space_group": "P2_1/m", "property": "orbital make-up of the electronic states", "method": {"name": "r²SCAN+U (U = 2.5 eV on Fe), with Löwdin's projections of the states", "program": "our DFT code", "known_error": "In our tests on eleven compounds of Cr to Ni, VASP's U, which acts on other orbitals than our DFT code's, gave the d states 1 to 9 points more of the valence edge, in one made the lowest empty state another band's, and moved the d states' centre up by up to 0.4 eV and the anion's p down by up to 0.6 in the five where those were compared, while another choice of orbitals often changes a share by 10 to 60% of itself."}, "notes": ["Our DFT code projects the states on free atoms' orbitals, made orthogonal by Löwdin's method, and our own script averages over energy, so counts and shares are approximate.", "A shell's centre is the mean energy of the middle 80% of its filled states, over all its element's atoms, and its marks are the means around their 10% and 90% points. Its count includes its share of the bonds, so a formally empty shell has one too.", "What a shell has below the lowest energy that is counted, as in the 2s bands of N, O and F, is left out, so its count can be short.", "In our tests against measurement (in arXiv:1505.05245 and arXiv:2007.11150), r²SCAN put the d states of Zn and Cd 1.6 to 3.2 eV too high.", "Energies are from the Fermi level, and states are counted down to −12 eV, or −17 for Zn 3d. A shell may have gaps between its marks, so its centre is a mean and needn't be a level. Weight in a distant band can pull a mark far out, and the centre too.", "The U lowers the filled states of the shell that it acts on and raises the empty ones, so these figures depend on its size.", "Densities of states are of both spins, and are converged to about 5%, except beside narrow peaks and in dips. Those at the Fermi level are averaged over about 0.1 eV, so beside a steep edge they take in its tail.", "The rest of the states lies in shells that aren't named, such as most elements' outer s, or in no orbital, as between the atoms. Most metals' empty p shells aren't projected on, so their neighbours' counts and shares take in part of that weight.", "The remaining notes are on the crystal's structure and ground state.", "r²SCAN+U can choose the wrong magnetic order, or give one to a crystal that really has none."], "caution": "The crystal's structure or ground state is in some doubt; see the notes after the results.", "values": {"filled_shells": {"Zn 3d": {"electrons_per_atom": 9.9, "centre_eV": -4.43, "lower_mark_eV": -5.9, "upper_mark_eV": -2.4}, "Fe 3d": {"electrons_per_atom": 5.6, "centre_eV": -5.92, "lower_mark_eV": -7.6, "upper_mark_eV": -2.1}, "P 3p": {"electrons_per_atom": 1.0, "centre_eV": -5.1, "lower_mark_eV": -6.8, "upper_mark_eV": -2.5}, "O 2p": {"electrons_per_atom": 5.0, "centre_eV": -3.02, "lower_mark_eV": -6.7, "upper_mark_eV": -0.6}}, "states_at_the_fermi_level_per_eV_per_atom": 0.25, "mean_states_per_eV_per_atom_in_ranges_from_the_fermi_level": {"−1.5 to 0 eV": 0.7, "−0.3 to 0 eV": 0.4, "0 to 0.3 eV": 0.26, "0 to 1.5 eV": 0.056}, "shares_at_the_fermi_level_percent": {"O 2p": 85, "Fe 3d": 6, "Zn 3d": 6, "the rest": 2}, "states_at_the_fermi_level_per_eV_per_atom_of_its_element": {"Zn 3d": 0.19, "Fe 3d": 0.19, "P 3p": 0.005, "O 2p": 0.31}}, "structure": {"cell": {"a": 4.802, "b": 5.834, "c": 9.756, "beta": 90.25}, "sites": [["Zn", "2e", 0.0822, 0.25, 0.2188], ["Fe", "2e", 0.4352, 0.25, 0.7219], ["P", "2e", 0.6031, 0.25, 0.407], ["P", "2e", 0.8819, 0.25, 0.9059], ["O", "2e", 0.1935, 0.25, 0.8772], ["O", "2e", 0.2898, 0.25, 0.3889], ["O", "2e", 0.6672, 0.25, 0.5612], ["O", "2e", 0.8397, 0.25, 0.0596], ["O", "4f", 0.2725, 0.5478, 0.166], ["O", "4f", 0.2548, 0.541, 0.6629]], "relaxed_in": "r²SCAN+U (U = 2.5 eV on Fe)", "starting_structure": "a calculated one from the Alexandria database"}, "ground_state": {"method": "r²SCAN+U", "program": "our DFT code", "energy_above_hull_meV_per_atom": 101, "magnetic_order": "ferromagnetic"}, "notes_on_the_results": {"notes": ["Within 1.5 eV of the Fermi level the density of states, per eV and atom and averaged over about 0.1 eV, is highest (0.88) at −0.70 eV. Within 1.5 eV of the Fermi level it is lowest (0.000) at +1.40 eV.", "The remaining notes are on the crystal's structure and ground state.", "The electrons with a U may settle in several states, and this is the lowest that a search found in this cell.", "The ground state's Fermi level lies about 0.4 eV below a gap of about 2.1 eV, with 2 holes between them for every 24 atoms.", "The crystal comes out as a metal with its U, which suits insulators: a U favours moments, and an order of charges or orbitals that would open a gap can be missed."]}, "run_times": {"this_property": ["Our DFT code, r²SCAN+U single point with density of states (24 atoms, 192 k-points, 1,078-point k-mesh for the density of states, spin-polarised): 2.4 min on 16 vCPUs (AMD EPYC)."]}}